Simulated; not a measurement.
{"formula": "BaCr2(SeO3)4", "space_group": "P-1", "property": "orbital make-up of the electronic states", "method": {"name": "r²SCAN+U (U = 1 eV on Cr), with Löwdin's projections of the states", "program": "our DFT code", "known_error": "In our tests on eleven compounds of Cr to Ni, VASP's U, which acts on other orbitals than our DFT code's, gave the d states 1 to 9 points more of the valence edge, in one made the lowest empty state another band's, and moved the d states' centre up by up to 0.4 eV and the anion's p down by up to 0.6 in the five where those were compared, while another choice of orbitals often changes a share by 10 to 60% of itself."}, "notes": ["Our DFT code projects the states on free atoms' orbitals, made orthogonal by Löwdin's method, and our own script averages over energy, so counts and shares are approximate.", "A shell's centre is the mean energy of the middle 80% of its filled states, over all its element's atoms, and its marks are the means around their 10% and 90% points. Its count includes its share of the bonds, so a formally empty shell has one too.", "What a shell has below the lowest energy that is counted, as in the 2s bands of N, O and F, is left out, so its count can be short.", "Energies are from the valence-band top, and states are counted down to −12 eV, or −17 for Ba 5p. A shell may have gaps between its marks, so its centre is a mean and needn't be a level. Weight in a distant band can pull a mark far out, and the centre too.", "The U lowers the filled states of the shell that it acts on and raises the empty ones, so these figures depend on its size.", "The shares of the highest filled and the lowest empty state are means over any states that are degenerate with them. Those within 0.3 eV can differ, since a flatter band nearby can outweigh that state.", "The rest of the states lies in shells that aren't named, such as most elements' outer s, or in no orbital, as between the atoms. Most metals' empty p shells aren't projected on, so their neighbours' counts and shares take in part of that weight.", "The empty d shell of Ba is projected on for the shares, and not for the counts.", "The d shell of Ba is wide enough to take in part of the neighbours' states, so its weight in the filled states can be too high.", "These states are calculated without spin–orbit coupling, which would split Ba 5p and Se 4p.", "The remaining notes are on the crystal's structure and ground state.", "In our tests on oxides, the gap in r²SCAN with a U missed measured ones by 0.5 eV on average, and was about as often too wide as too narrow.", "r²SCAN+U can choose the wrong magnetic order, or give one to a crystal that really has none."], "structure": {"cell": {"a": 5.223, "b": 6.826, "c": 7.732, "alpha": 85.4, "beta": 90.07, "gamma": 85.8}, "sites": [["Ba", "1a", 0, 0, 0], ["Cr", "1b", 0, 0, 0.5], ["Cr", "1e", 0.5, 0.5, 0], ["Se", "2i", 0.0074, 0.449, 0.2567], ["Se", "2i", 0.4812, 0.2076, 0.6691], ["O", "2i", 0.0262, 0.7119, 0.569], ["O", "2i", 0.1708, 0.6404, 0.9046], ["O", "2i", 0.2363, 0.9339, 0.31], ["O", "2i", 0.2741, 0.0274, 0.6701], ["O", "2i", 0.3124, 0.3809, 0.1982], ["O", "2i", 0.4464, 0.2519, 0.8842]], "relaxed_in": "r²SCAN+U (U = 1 eV on Cr)", "starting_structure": "a guess, made by putting other elements into another crystal's structure, and relaxing or resizing it with learned potentials"}, "values": {"filled_shells": {"Ba 5p": {"electrons_per_atom": 5.9, "centre_eV": -10.93, "lower_mark_eV": -11.6, "upper_mark_eV": -9.9}, "Cr 3d": {"electrons_per_atom": 4.1, "centre_eV": -2.05, "lower_mark_eV": -5.6, "upper_mark_eV": -0.2}, "Se 4p": {"electrons_per_atom": 2.1, "centre_eV": -5.31, "lower_mark_eV": -6.8, "upper_mark_eV": -1.5}, "O 2p": {"electrons_per_atom": 4.9, "centre_eV": -3.23, "lower_mark_eV": -6.8, "upper_mark_eV": -1.1}}, "shares_within_0.3_eV_of_the_valence_band_top_percent": {"Cr 3d": 50, "O 2p": 42, "Se 4p": 3, "Ba 5d": 1, "the rest": 4}, "shares_within_0.3_eV_of_the_conduction_band_bottom_percent": {"Cr 3d": 61, "O 2p": 14, "Se 4p": 10, "Ba 5d": 1, "the rest": 14}, "shares_of_the_highest_filled_state_percent": {"O 2p": 46, "Cr 3d": 43, "Se 4p": 5, "the rest": 5}, "shares_of_the_lowest_empty_state_percent": {"Cr 3d": 60, "Se 4p": 12, "O 2p": 11, "Ba 5d": 1, "the rest": 16}}, "ground_state": {"method": "r²SCAN+U", "program": "our DFT code", "energy_above_hull_meV_per_atom": 0, "magnetic_order": "antiferromagnetic"}, "notes_on_the_results": {"notes": ["The highest energy at which Ba 5p holds most of the states is −10.47 eV, and the next band begins 3.50 eV above that."]}, "run_times": {"this_property": ["Our DFT code, r²SCAN+U single point with density of states, 2 runs (38 atoms, 36 k-points, 392-point k-mesh for the density of states, spin-polarised): 3.2 to 3.5 min each on 16 vCPUs (AMD EPYC).", "Of these, the runs added for the analysis of the shells (methods run: r²SCAN+U) used 55 vCPU-minutes.", "Of these, the runs added for the analysis of the band edges (methods run: r²SCAN+U) used 51 vCPU-minutes.", "A calculation may also rest on runs that weren't added for it."]}}